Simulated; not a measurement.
{"formula": "PbBi2Fe2TiO9", "space_group": "Cmm2", "property": "orbital make-up of the electronic states", "method": {"name": "r²SCAN+U (U = 2.5 eV on Fe and 1.4 eV on Ti), with Löwdin's projections of the states", "program": "our DFT code", "known_error": "In our tests on eleven compounds of Cr to Ni, VASP's U, which acts on other orbitals than our DFT code's, gave the d states 1 to 9 points more of the valence edge, in one made the lowest empty state another band's, and moved the d states' centre up by up to 0.4 eV and the anion's p down by up to 0.6 in the five where those were compared, while another choice of orbitals often changes a share by 10 to 60% of itself."}, "notes": ["Our DFT code projects the states on free atoms' orbitals, made orthogonal by Löwdin's method, and our own script averages over energy, so counts and shares are approximate.", "A shell's centre is the mean energy of the middle 80% of its filled states, over all its element's atoms, and its marks are the means around their 10% and 90% points. Its count includes its share of the bonds, so a formally empty shell has one too.", "What a shell has below the lowest energy that is counted, as in the 2s bands of N, O and F, is left out, so its count can be short.", "Energies are from the valence-band top, and states are counted down to −12 eV, or −17 for Pb 6s and Bi 6s. A shell may have gaps between its marks, so its centre is a mean and needn't be a level. Weight in a distant band can pull a mark far out, and the centre too.", "The U lowers the filled states of the shell that it acts on and raises the empty ones, so these figures depend on its size.", "The shares of the highest filled and the lowest empty state are means over any states that are degenerate with them. Those within 0.3 eV can differ, since a flatter band nearby can outweigh that state.", "The rest of the states lies in shells that aren't named, such as most elements' outer s, or in no orbital, as between the atoms. Most metals' empty p shells aren't projected on, so their neighbours' counts and shares take in part of that weight.", "These states are calculated without spin–orbit coupling, which would split Bi 6p and Pb 6p.", "The remaining notes are on the crystal's structure and ground state.", "In our tests on oxides, the gap in r²SCAN with a U missed measured ones by 0.5 eV on average, and was about as often too wide as too narrow.", "With spin–orbit coupling a gap in r²SCAN+U is usually too narrow, so it needn't be nearer the real one than the gap without.", "r²SCAN+U can choose the wrong magnetic order, or give one to a crystal that really has none."], "structure": {"cell": {"a": 5.34, "b": 15.962, "c": 4.717}, "sites": [["Pb", "2a", 0, 0, 0], ["Bi", "4e", 0, 0.3265, 0.0266], ["Fe", "4e", 0, 0.1648, 0.4568], ["Ti", "2b", 0, 0.5, 0.4454], ["O", "2b", 0, 0.5, 0.8147], ["O", "4c", 0.25, 0.25, 0.3117], ["O", "4e", 0, 0.1806, 0.8424], ["O", "8f", 0.2439, 0.4157, 0.3226]], "relaxed_in": "r²SCAN+U (U = 2.5 eV on Fe and 1.4 eV on Ti)", "starting_structure": "a calculated one from the Alexandria database"}, "values": {"filled_shells": {"Pb 6s": {"electrons_per_atom": 1.8, "centre_eV": -5.59, "lower_mark_eV": -7.4, "upper_mark_eV": -0.7}, "Pb 6p": {"electrons_per_atom": 1.0, "centre_eV": -3.17, "lower_mark_eV": -5.0, "upper_mark_eV": -1.1}, "Bi 6s": {"electrons_per_atom": 1.8, "centre_eV": -8.67, "lower_mark_eV": -10.1, "upper_mark_eV": -1.7}, "Bi 6p": {"electrons_per_atom": 1.3, "centre_eV": -3.76, "lower_mark_eV": -5.7, "upper_mark_eV": -1.7}, "Fe 3d": {"electrons_per_atom": 5.7, "centre_eV": -5.51, "lower_mark_eV": -6.8, "upper_mark_eV": -1.6}, "Ti 3d": {"electrons_per_atom": 1.9, "centre_eV": -3.3, "lower_mark_eV": -5.3, "upper_mark_eV": -1.6}, "O 2p": {"electrons_per_atom": 5.0, "centre_eV": -2.76, "lower_mark_eV": -5.6, "upper_mark_eV": -0.9}}, "shares_within_0.3_eV_of_the_valence_band_top_percent": {"O 2p": 69, "Pb 6s": 13, "Bi 6s": 5, "Fe 3d": 4, "Pb 6p": 3, "Bi 6p": 2, "Ti 3d": 1, "the rest": 2}, "shares_within_0.3_eV_of_the_conduction_band_bottom_percent": {"Fe 3d": 83, "Bi 6p": 7, "O 2p": 4, "Ti 3d": 4, "Pb 6p": 1, "the rest": 2}, "shares_of_the_highest_filled_state_percent": {"O 2p": 70, "Pb 6s": 14, "Bi 6s": 7, "Pb 6p": 3, "Bi 6p": 2, "Fe 3d": 2, "Ti 3d": 1, "the rest": 1}, "shares_of_the_lowest_empty_state_percent": {"Bi 6p": 51, "Pb 6p": 14, "Fe 3d": 9, "O 2p": 5, "Ti 3d": 2, "Bi 6s": 1, "Pb 6s": 1, "the rest": 17}}, "ground_state": {"method": "r²SCAN+U", "program": "our DFT code", "energy_above_hull_meV_per_atom": 17, "magnetic_order": "antiferromagnetic"}, "run_times": {"this_property": ["Our DFT code, r²SCAN+U single point with density of states (15 atoms, 150 k-points, 1,452-point k-mesh for the density of states, spin-polarised): 5.6 min on 16 vCPUs (Intel Xeon)."]}}